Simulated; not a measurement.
{"film": "amorphous In–Ga–Zn oxide (In:Ga:Zn = 5:1:6)", "defect": "an oxygen vacancy", "method": "Plane-wave PAW DFT in VASP 6.6.1, with the potentials In_d, Ga_d_GW, Zn, O and H, at 450 eV, in a periodic amorphous cell of about 72 metal atoms, made self-consistent at the one k-point (¼, ¼, ¼). Each run begins with a rough one in PBEsol, which in a charged cell gives a BRMIX warning, as it starts from neutral atoms. Every run is a single point at a structure that r²SCAN relaxed in our DFT code, in a cell that a learned potential had quenched. A defect's structure is a minimum from a search about one site. It needn't be the lowest there, nor its charge the stable one. The cell has one defect for about 100 O, and a uniform background cancels any charge. Its O are matched to the perfect film's by the least movement, which also names any vacant site, and a distance from the defect is from the nearest of that site and its H. The O K edge is the absorption of X-rays by one O's 1s electron, in the dipole approximation, as the mean of three polarisations. The cell is made self-consistent, without spin, with a whole 1s electron or half of one taken from that O and from the cell, in the meta-GGA r²SCAN or LAK. With that density held, the empty levels are found at four special k-points. A line's energy is its level, plus the cost in total energy of the whole hole in the same functional, plus one constant for each method, which puts crystalline ZnO's highest peak at 537.6 eV, the median of seven published spectra, which span 1.1 eV. Lines are Gaussians, 1 eV wide at half height, and there are no vibrations or excitations of a second electron. Everything is for 528 to 548 eV. The edge is where the cross-section first reaches 0.25 Mb, the mean energy is weighted by it, and a peak is a maximum that stands out by 3% of the highest. An initial-state shift is the depth of r²SCAN's 1s level with no hole, less the mean in the perfect cell. For that, the levels of the half of the atoms that lie furthest from the defect are aligned with the perfect cell's. The O is the hydroxyl's, or at a vacancy the one within 4 Å whose level the vacancy changes most, up or down. It's compared with the O at the same site of the perfect film. A film's spectrum would be the mean over all its O. The initial-state shifts aren't corrected for the charged defect's periodic images or background. In, Ga and Zn count as bonded to O within 2.65, 2.35 and 2.5 Å, and to H within 2.45, 2.2 and 2.25, and H to O within 1.3.", "film's_making": "The film is modelled by 7 cubic, periodic and stoichiometric cells of 162 atoms, with no surface and no hydrogen of their own. A learned potential cooled each from a melt, at 10 K/ps from 1,900 to 700 K, at no pressure. 1 more of this film's cells was dropped for beginning to crystallise. r²SCAN relaxed the cells to zero pressure, though a cube keeps a shear stress of about 1 GPa, and aged them: it put a vacancy (neutral, and +2) or a proton at each O, or a hydride beside each metal atom, relaxed, undid that and relaxed again, and kept any form that was over 0.04 eV lower with no O–O or metal–metal bond. A wider search can still find lower ones. A sputtered or ALD film isn't made so, and its structure may differ.", "known_errors": "At three sites in r²SCAN with a whole hole, a 3×3×3 mesh in place of the four k-points changed the cross-section by 1% on average, and moved the edge and peaks by at most 0.1 eV, though a faint peak can come or go. No larger cell was tried, and no second code has repeated a spectrum.", "lab_check": "Six measured peaks of crystalline β-Ga₂O₃, In₂O₃ and Mg(OH)₂ were compared with our nearest ones. On the scale that we had fixed beforehand, from the highest peaks of ZnO and MgO, r²SCAN's with a whole hole were 1.0 eV off on average, or 30% of the peaks' spacing, which misses our bar of 15%. That matched different peaks of MgO, so after seeing the spectra we set the scale here on ZnO alone. On it the miss is 0.5 eV (15%) with a whole hole in either functional, which is no fresh test. Half a hole does as well on the oxides, but gives no separate first peak in the hydroxide. The heights weren't checked, and we found no measured spectrum of a film like these or of a defect.", "series": "O K edges: oxygen vacancies in amorphous In–Ga–Zn oxide (In:Ga:Zn = 5:1:6)", "cell": {"name": "cell 7, site 139", "atoms_with_no_defect": "In30 Ga6 Zn36 O90", "side_Å": 12.73, "film's_density_g/cm³": 6.14}, "charge": "+2", "metals_about_the_vacant_site_in_the_perfect_film": "InGaZn2", "atoms_within_4_Å_of_the_defect_or_described_below,_by_their_numbers_in_this_cell,_xyz_in_Å": "the vacant site: 0.00 0.00 0.00; O 99: 0.71 0.11 -1.47; Zn 58: 1.60 0.94 0.25; Zn 54: -1.33 0.17 1.80; Ga 30: -0.51 -1.14 -2.06; O 139: 1.92 -0.49 1.55; In 24: 1.09 -2.24 0.58; O 154: -0.62 -1.83 1.81; O 143: -2.20 -0.45 -1.88; O 130: 0.00 -2.72 -1.23; Zn 60: 0.05 1.84 -2.49; O 131: 1.30 2.53 1.27; O 138: -3.09 -0.39 1.01; O 78: -1.93 2.07 1.77; O 145: 3.33 0.81 -0.63; O 86: -0.27 0.42 3.45; Zn 41: 0.90 -1.11 3.23; Zn 50: -3.35 -1.38 -0.62; In 25: 2.97 -0.76 -2.05; O 90: 2.68 -2.48 -0.70; O 118: 1.49 2.99 -1.83; O 129: -1.70 2.69 -2.09; In 23: -2.33 3.16 -0.07", "about_this_form": ["The perfect film here is a lower form of the cell, to which the search for this defect led."], "O": "atom 99", "is": "the most changed O within 4 Å", "neighbours_(and_how_many_O_each_metal_has)": "Ga at 1.85 Å (4 O), Zn at 2.10 Å (4 O), Zn at 2.11 Å (4 O), In at 2.48 Å (6 O)", "from_the_defect_Å": 1.64, "in_the_perfect_film": "Ga at 1.81 Å (4 O), Zn at 2.13 Å (4 O), In at 2.18 Å (6 O), In at 2.30 Å (6 O)", "moved_from_there_Å": 1.24, "initial-state_shift_in_r²SCAN_eV": 0.65, "of_which_the_change_from_the_perfect_film_eV": 0.35, "absorption_in_the_perfect_film": {"cross-section_in_Mb_at_every_0.5_eV_from_528_eV": {"r²SCAN, whole hole": "0.00 0.00 0.00 0.00 0.00 0.00 0.02 0.05 0.14 0.33 0.69 1.07 1.21 1.13 0.93 0.77 0.79 0.76 0.65 0.63 0.65 0.61 0.53 0.51 0.53 0.55 0.55 0.54 0.51 0.47 0.43 0.41 0.40 0.42 0.38 0.34 0.33 0.32 0.32 0.33 0.33", "r²SCAN, half a hole": "0.00 0.00 0.00 0.00 0.00 0.02 0.04 0.09 0.18 0.35 0.61 0.87 1.10 1.22 1.07 0.98 0.98 0.88 0.80 0.78 0.79 0.73 0.66 0.65 0.66 0.67 0.70 0.69 0.65 0.59 0.54 0.51 0.53 0.49 0.42 0.39 0.38 0.37 0.38 0.37 0.35", "LAK, whole hole": "0.00 0.00 0.00 0.00 0.00 0.00 0.02 0.06 0.16 0.36 0.70 1.05 1.18 1.12 0.92 0.74 0.73 0.70 0.61 0.60 0.63 0.59 0.51 0.48 0.51 0.54 0.53 0.53 0.50 0.47 0.43 0.40 0.40 0.41 0.37 0.33 0.32 0.32 0.32 0.33 0.32"}, "peaks_in_eV_(and_Mb)": {"r²SCAN, whole hole": "534.0 (1.21), 540.5 (0.55)", "r²SCAN, half a hole": "534.4 (1.22), 541.2 (0.70)", "LAK, whole hole": "534.0 (1.18), 537.9 (0.63), 540.6 (0.54)"}, "edge_eV": {"r²SCAN, whole hole": 532.33, "r²SCAN, half a hole": 532.23, "LAK, whole hole": 532.27}, "mean_energy_eV": {"r²SCAN, whole hole": 538.59, "r²SCAN, half a hole": 538.82, "LAK, whole hole": 538.58}}, "absorption_with_the_defect": {"cross-section_in_Mb_at_every_0.5_eV_from_528_eV": {"r²SCAN, whole hole": "0.00 0.00 0.00 0.00 0.00 0.01 0.04 0.11 0.29 0.63 0.96 1.08 1.04 0.92 0.81 0.84 0.88 0.81 0.77 0.68 0.60 0.66 0.66 0.58 0.49 0.45 0.43 0.42 0.40 0.39 0.37 0.32 0.27 0.28 0.30 0.30 0.30 0.31 0.34 0.37 0.38", "r²SCAN, half a hole": "0.00 0.00 0.00 0.00 0.01 0.03 0.07 0.17 0.37 0.69 0.91 0.92 0.93 0.95 0.91 0.99 1.06 1.06 1.00 0.85 0.82 0.85 0.83 0.74 0.66 0.61 0.57 0.54 0.52 0.50 0.43 0.35 0.33 0.35 0.34 0.34 0.35 0.37 0.39 0.40 0.41", "LAK, whole hole": "0.00 0.00 0.00 0.00 0.00 0.01 0.04 0.13 0.34 0.68 0.93 1.02 1.00 0.91 0.81 0.81 0.84 0.78 0.73 0.64 0.57 0.62 0.64 0.56 0.48 0.44 0.42 0.41 0.40 0.39 0.37 0.32 0.27 0.27 0.28 0.28 0.30 0.31 0.34 0.37 0.37"}, "peaks_in_eV_(and_Mb)": {"r²SCAN, whole hole": "533.6 (1.08), 535.9 (0.88), 538.7 (0.68)", "r²SCAN, half a hole": "534.3 (0.96), 536.4 (1.06), 538.6 (0.85)", "LAK, whole hole": "533.6 (1.02), 535.9 (0.84), 538.8 (0.65)"}, "edge_eV": {"r²SCAN, whole hole": 531.91, "r²SCAN, half a hole": 531.73, "LAK, whole hole": 531.82}, "mean_energy_eV": {"r²SCAN, whole hole": 538.18, "r²SCAN, half a hole": 538.37, "LAK, whole hole": 538.15}}, "change_from_the_perfect_film_eV": {"edge": {"r²SCAN, whole hole": -0.42, "r²SCAN, half a hole": -0.49, "LAK, whole hole": -0.45}, "mean energy": {"r²SCAN, whole hole": -0.41, "r²SCAN, half a hole": -0.45, "LAK, whole hole": -0.44}}, "run_times": ["r²SCAN ground state, with core levels and field gradients, in VASP, 2 runs (161 to 162 atoms): 534 to 661 s each on 16 vCPUs (AMD EPYC).", "r²SCAN single point with a core hole, and its absorption at that density, in VASP, 2 runs (161 to 162 atoms): 1,822 to 1,825 s each on 16 vCPUs (AMD EPYC).", "r²SCAN single point with half a core hole, and its absorption at that density, in VASP, 2 runs (161 to 162 atoms): 1,561 to 2,074 s each on 16 vCPUs (AMD EPYC).", "LAK single point with a core hole, and its absorption at that density, in VASP, 2 runs (161 to 162 atoms): 2,112 to 2,368 s each on 16 vCPUs (AMD EPYC).", "LAK ground state, with core levels and field gradients, in VASP, 2 runs (161 to 162 atoms): 721 to 890 s each on 16 vCPUs (AMD EPYC, Intel Xeon)."]}